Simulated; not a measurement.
{"formula": "Ca3Pd4", "space_group": "R-3", "property": "optical response and colour of a metal", "method": {"name": "r²SCAN", "program": "dft", "known_error": "In our tests on 21 metals, its reflectance near 633 nm missed the measured one by 4 percentage points in the median, but by 19 to 28 in copper, TiN and AuAl₂, and in an earlier test by 38 in VN."}, "notes": ["The spectrum is that of independent particles, without local fields or spin–orbit coupling. The free electrons' damping isn't calculated, but taken as 0.1 eV. The transitions between bands are smeared by 0.1 eV, and their lifetimes, which would smooth peaks and dips, are left out.", "A reflectance is a flat surface's at normal incidence, and the colour is that of its mirror reflection in daylight. They and ε are means over polarisations. The film is free-standing and has that mean ε, and the sunlight is AM1.5G. The sphere is far smaller than the wavelength, and a value for a range is a mean over photon energy. The dip is the lowest clear local minimum from 390 to 750 nm, and its place is only rough.", "The lowest plasmon is taken as the first energy at which ε₁ rises through zero with an ε₂ under 2, or under 5 if that zero is sharp. The strongest peak of energy loss can lie far higher. Over 8 eV ε₁ often grazes zero, so the plasmon can be many eV wide, and another zero could have counted. Its energy hasn't been tested against measurement."], "values": {"unscreened_plasma_energy_of_free_electrons_eV": 3.66, "least_unscreened_plasma_energy_over_polarisations_eV": 3.55, "polarisation_of_plasmon_and_onset": "none, as they are those of the mean ε", "lowest_plasmon_eV": 9.62, "interband_onset_eV": null, "reflectance_percent": {"450 nm": 37, "550 nm": 43, "633 nm": 53, "650 nm": 56}, "permittivity_at_633_nm": {"ε1": -4.4, "ε2": 8.8}, "dip_in_reflectance": {"wavelength_nm": 460, "reflectance_percent": 37}, "interband_ε2": {"0.5 eV": 72, "0.75 eV": 42, "1 eV": 25, "1.25 eV": 19, "1.5 eV": 15, "2 eV": 8.4, "3 eV": 8.5, "5 eV": 4.5}, "plasmonic_quality_−ε1/ε2_at_633_nm": 0.5, "colour_CIELAB": {"L*": 73, "a*": 6, "b*": 8, "C*": 10}, "sunlight_absorbed_by_an_opaque_piece_percent": 42, "daylight_through_a_10_nm_film_percent": 46, "width_of_hyperbolic_range_eV": 0.0, "absorption_of_a_small_sphere_in_water_um2_per_um3": {"400 to 700 nm": 28, "700 to 1350 nm": 7.4}, "mean_interband_ε2_from_800_to_2500_nm": 31}, "structure": {"cell": {"a": 13.177, "c": 5.759}, "sites": [["Ca", "18f", 0.0427, 0.2098, 0.2346], ["Pd", "3a", 0, 0, 0], ["Pd", "3b", 0, 0, 0.5], ["Pd", "18f", 0.0528, 0.2719, 0.7197]], "relaxed_in": "r²SCAN", "starting_structure": "a guess, made by putting other elements into another crystal's structure, and relaxing or resizing it with learned potentials"}, "ground_state": {"method": "r²SCAN", "program": "dft", "energy_above_hull_meV_per_atom": 70, "magnetic_order": "none"}, "notes_on_the_results": {"notes": ["The free electrons' plasma energy is 3.66 eV (3.7 across c and 3.6 along c). The mean ε₁ first rises through zero at 2.51 eV, but with an ε₂ of 7.9 that is too damped to count as a plasmon. The lowest zero that is sharp, or has little loss, is the plasmon at 9.62 eV.", "The mean ε₂ of the transitions between bands is already over 1 at 0.3 eV, the lowest energy that is looked at, so no onset is given. A clear window, in which it stays under 1 just above the plasmon, is looked for only where the plasmon lies under 5 eV.", "At 633 nm, depending on the polarisation, it reflects 54% across c and 52% along c, a contrast of 2 points.", "The absorption of a small sphere of it in water has no strong, clear peak between 0.5 and 5 eV, but rises to 86 μm² per μm³ by 5 eV. The sphere's plasmon needs ε₁ near −3.5 and a small ε₂.", "From 2.90 eV to 3.26 eV, ε₁ is negative for one polarisation and positive for another, and that is the widest of several such stretches. But to count as hyperbolic it has to be larger in size than ε₂ in both, and no such range is 0.05 eV wide. Within that stretch it comes nearest at 3.13 eV, where ε is 0.82 + 8.5i across c and −0.97 + 9.7i along c."]}, "run_times": {"this_property": ["r²SCAN single point with independent-particle optics (14 atoms, 250 k-points, 257 bands, k·p interpolation between the k-points): 53 s on 16 vCPUs (AMD EPYC)."]}}